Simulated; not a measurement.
{"formula": "K2EuCuCl6", "space_group": "I4/mmm", "property": "band gap", "method": {"name": "HSE06, without phonons or spin–orbit coupling", "program": "dft", "known_error": "In our tests HSE06 and r²SCAN disagreed on which magnets are half-metals, as on Co₂MnSi and Co₂FeSi, and we have no test of one spin's gap against measurement."}, "notes": ["HSE06 exaggerates a metal's splitting of the spins, and can make a half-metal of one that really has no such gap, or no moments.", "The calculation keeps the crystal's symmetry, so it could miss a gap that needs orbitals or charges to order, or atoms to pair.", "The remaining notes are on the crystal's structure and ground state.", "r²SCAN+rVV10 can give a metal moments that are too large, or that the real one lacks, and can choose the wrong order."], "caution": "Some of these results are doubtful; see the notes after them.", "structure": {"cell": {"a": 7.152, "c": 10.662}, "sites": [["K", "4d", 0, 0.5, 0.25], ["Eu", "2a", 0, 0, 0], ["Cu", "2b", 0, 0, 0.5], ["Cl", "4e", 0, 0, 0.2541], ["Cl", "8h", 0.2663, 0.2663, 0]], "relaxed_in": "r²SCAN+rVV10", "starting_structure": "a calculated one from the Materials Project"}, "values": {"band_gap_eV": 0.0, "gap_of_one_spin_eV": 5.35}, "ground_state": {"method": "r²SCAN+rVV10", "program": "dft", "energy_above_hull_meV_per_atom": 61, "band_gap_eV": 0.0, "magnetic_order": "ferrimagnetic", "kind_of_order_is_decided_in_this_method": false}, "notes_on_the_results": {"notes": ["The bands touch, cross or nearly do, so any gap is under 0.05 eV.", "The band edges aren't followed once the gap has closed, so how far the bands overlap or have crossed is unknown.", "It is a half-metal in HSE06: the minority spin has a gap of 5.35 eV, with the Fermi level about 1.7 eV above the gap's lower edge.", "HSE06's state is the lower of two that were found with the d or f orbitals filled differently, by 8 meV per atom.", "In r²SCAN+rVV10 it is a half-metal too.", "The remaining notes are on the crystal's structure and ground state.", "The crystal's relaxation began in space group Fm-3m with 10 atoms in the primitive cell, and didn't keep that symmetry.", "r²SCAN can make the volume of a compound of divalent Eu 5% too small. r²SCAN binds monovalent Cu in halides too weakly against divalent Cu and the metal, by 0.3 to 0.5 eV for each Cu atom in our tests against measurement. So it makes the real CuCl, CuBr and CuI unstable, and halides with less Cu too stable.", "The magnetic order is undecided, since the lowest states are too close to rank with confidence.", "r²SCAN puts europium's filled 4f states too high, which often closes a gap, and then makes its magnetic order unreliable. In that functional the crystal's electrons nearly fill whole bands, so the real one may well be a semiconductor."]}, "run_times": {"this_property": ["HSE06 single point with band energies (10 atoms, 75 k-points, bands at 6 k-points, spin-polarised): 7.7 min on 16 vCPUs (Intel Xeon).", "HSE06 single point with band energies (10 atoms, 75 k-points, bands at 7 k-points, spin-polarised): 19 min on 32 vCPUs (Intel Xeon).", "PBEsol+U single point, 2 runs (10 atoms, 2×2×2 k-mesh, spin-polarised): 10 to 16 s each on 4 vCPUs (Intel Xeon).", "PBEsol+U search for the lowest filling of the orbitals (10 atoms, 2×2×2 k-mesh, spin-polarised, light settings): 80 s on 4 vCPUs (Intel Xeon).", "Together these used 12 vCPU-hours."]}}